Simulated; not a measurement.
{"title": "NH₃(g) → NH₂* + H*, at the two atoms of one dimer (bare Si and bare Ge) on otherwise H-covered Si(001)-2×1", "sort": "dissociative adsorption", "process": "epitaxy on Si from the vapour, or its doping, pretreatment or contamination", "equation": "NH₃(g) → NH₂* + H*", "surface": "H-covered Si(001)-2×1: rows of dimers, eight to a cell. Each dangling bond bears H, except at the reacting site. The site is the two atoms of one dimer (Si and Ge), which are bare. What it costs to uncover a site isn't counted. In the equation, * marks a group on the surface.", "molecules": ["ammonia"], "series": [{"series": "dissociative adsorption, as the reaction changes (crystal: Si; face: (001)-2×1; cover of the other sites: H; at the two atoms of one dimer (bare Si and bare Ge))", "what_changes": "the reaction", "here": "NH₃(g) → NH₂* + H*"}, {"series": "dissociative adsorption, as the site's atoms change (reaction: NH₃(g) → NH₂* + H*; crystal: Si; face: (001)-2×1; cover of the other sites: H; site: the two atoms of one dimer)", "what_changes": "the site's atoms", "here": "at the two atoms of one dimer (bare Si and bare Ge)"}, {"series": "dissociative adsorption, as the cover of the other sites changes (reaction: NH₃(g) → NH₂* + H*; crystal: Si; face: (001)-2×1; at the two atoms of one dimer (bare Si and bare Ge))", "what_changes": "the cover of the other sites", "here": "H"}], "method": {"slab": "The slab has 7 atomic layers, and was built at the bulk's r²SCAN+rVV10 lattice constants. Its lowest two layers are held, as is the underside's ending of H. The top's reconstruction and cover were chosen, and weren't tested against others. For this record DFT relaxed all but the 64 held atoms of the slab's 158 (GeSi₁₁₁H₄₆), in a periodic cell of 15.37 by 15.37 Å at 90° (2.36 nm²) that is 25 Å high.", "dft": "Plane-wave PAW DFT in our DFT code, with a cutoff of 510 eV (around which the plane waves fade out), the single k-point (0.25, 0.25), Gaussian smearing of 0.02 eV and a dipole correction. Each gas is one molecule in a box, at the same cutoff. Structures were converged on r²SCAN+rVV10's own forces, to 0.03 eV/Å unless a doubt says otherwise, by our optimiser, in which a learned potential only chooses the next point. Each energy is then a single point with a search for lower electronic states, magnetic ones included. The values in HSE06-D3(BJ), rev-vdW-DF2, RPBE and ωB97M-V are such single points on r²SCAN+rVV10's structures, and not those methods' own minima or saddles. RPBE has no dispersion term, so can put a state that dispersion binds, as it does a large adsorbed molecule, far too high.", "search": "Paths were searched with the potential PET-MAD (PET-MAD-S 1.6, learned from r²SCAN without spin), with D3(BJ) added. From 2 choices of reacting atoms it relaxed 97 poses with the bonds half made, tried to climb from 13 of them to saddles, and drove the bonds from 10 other starts, and found 20 paths, repeats included. The choices were of these sorts: NH₂ goes to the Si atom and H to the Ge atom; NH₂ goes to the Ge atom and H to the Si atom. 3 of the lowest paths were then tried in DFT. The record gives one that runs downhill from the gas if there is one, and otherwise the lowest, preferring those without side reactions. Each saddle has a negative curvature in DFT, and was followed down on both sides. A lower path, or another reaction altogether, may exist. Any barrier between the gas and the path's start wasn't searched for in DFT.", "clusters": "A value “on a cluster” is the slab's in ωB97M-V, plus the named method's less ωB97M-V's on H15GeNSi8, which is cut from each structure around the reacting atoms, with H on its 12 cut bonds. A gas is its own cluster. Those runs are our DFT code's, all-electron and scalar-relativistic, with the functionals in x2c-TZVPPall with added diffuse functions, and with no counterpoise correction. CCSD(T) is on restricted Hartree–Fock orbitals, with a frozen core and frozen natural orbitals, in x2c-TZVPPall, and MP2 adds the step to x2c-QZVPPall with diffuse functions, without extrapolating. Whatever the cluster leaves out, such as most of a molecule's binding by dispersion, stays the hybrid's. As a test of the cut, the change from r²SCAN+rVV10 to ωB97M-V in the barrier differs by 0.00 eV between cluster and slab, or 0% of that value.", "zero_point_terms": "They are harmonic, from the vibrations of 10 atoms at and around the reacting bonds, with all the others held. Each is for r²SCAN+rVV10's own states, and needn't suit a method whose value is between others.", "warnings": "The optimiser's points go through the program's interface for dynamics, which can warn of a trajectory's energy whenever the search jumps to an unrelated structure. A real change of electronic state at a given structure shows against its single point, and is then listed as a doubt."}, "known_errors": ["This sort of step missed our check against measurements. Against 3 measured activation energies of hydrides' and HCl's sticking on Si(001) and Ge(001), with zero-point terms added and the lowest of our mechanisms for each, r²SCAN+rVV10 was off by 0.33 eV on average (98% of their mean size), and too low in each. On the same structures the error was 0.26 eV (77%) in HSE06-D3(BJ), 0.21 eV (62%) in rev-vdW-DF2, 0.19 eV (57%) in RPBE. An apparent activation energy of sticking is only a rough measure of the saddle's energy from the gas.", "In 94 random steps of this kind, a second search with two to four times the tries found a path more than 0.1 eV lower, or one with no barrier, in 6, where barriers averaged 1.0 eV. Six slower ones hadn't ended, and neither search can find a mechanism that wasn't among its routes.", "On our structures, mostly of non-metals, VASP's single points repeated 133 of r²SCAN+rVV10's barriers to 0.008 eV on average (1% of their mean size), and 159 reaction energies to 0.012 eV (1%). A finer k-mesh moved such values by under 0.01 eV on average (under 1%), and by 0.17 eV at most.", "Energies are electronic ones, extrapolated to no smearing, with no zero-point, thermal or entropy terms and no spin–orbit coupling. They hold for this slab and coverage, and the slab's size wasn't varied for this case."], "reacting_bonds": {"site_and_mechanism": "NH₂ goes to the Si atom and H to the Ge atom", "bonds_to_form": ["N159–Si11", "H160–Ge12"], "bonds_to_break": ["N159–H160"]}, "outcome": "One saddle was found on the path.", "values": [{"quantity": "barrier", "definition": "The energy of the saddle less that of the adsorbed complex. The path itself starts 0.04 eV above the latter, and no barrier between those two was calculated.", "eV": {"r²SCAN+rVV10": 0.97, "CCSD(T) on a cluster": 1.12, "HSE06-D3(BJ)": 1.09, "rev-vdW-DF2": 0.98, "RPBE": 1.02, "ωB97M-V": 1.19}, "agreement": "The slab's 4 methods with dispersion span 0.22 eV, or 23% of r²SCAN+rVV10's value.", "zero_point_term_to_add_eV": {"r²SCAN+rVV10": -0.21}}, {"quantity": "saddle's energy from the gas", "definition": "The energy of the saddle less that of the reactants apart. It's negative where the saddle lies below the gas's level.", "eV": {"r²SCAN+rVV10": -0.5, "CCSD(T) on a cluster": -0.34, "HSE06-D3(BJ)": -0.38, "rev-vdW-DF2": -0.34, "RPBE": 0.08, "ωB97M-V": -0.36}, "agreement": "The slab's 4 methods with dispersion agree on the sign, and span 0.16 eV, or 32% of r²SCAN+rVV10's value. RPBE, without dispersion, has the opposite sign to r²SCAN+rVV10.", "zero_point_term_to_add_eV": {"r²SCAN+rVV10": -0.07}}, {"quantity": "reverse barrier", "definition": "The energy of the saddle less that of the path's end.", "eV": {"r²SCAN+rVV10": 1.59, "CCSD(T) on a cluster": 1.78, "HSE06-D3(BJ)": 1.63, "rev-vdW-DF2": 1.44, "RPBE": 1.48, "ωB97M-V": 1.85}, "agreement": "The slab's 4 methods with dispersion span 0.41 eV, or 26% of r²SCAN+rVV10's value.", "zero_point_term_to_add_eV": {"r²SCAN+rVV10": -0.05}}, {"quantity": "adsorption energy", "definition": "The energy of the adsorbed complex less that of the reactants apart. It's negative where the gas binds. In that state Si11–N159 formed already, though none of the step's bonds has parted. Only places near the reacting sites were searched.", "eV": {"r²SCAN+rVV10": -1.46, "CCSD(T) on a cluster": -1.46, "HSE06-D3(BJ)": -1.46, "rev-vdW-DF2": -1.32, "RPBE": -0.94, "ωB97M-V": -1.55}, "agreement": "The slab's 4 methods with dispersion agree on the sign, and span 0.23 eV, or 16% of r²SCAN+rVV10's value. RPBE, without dispersion, has the same sign as r²SCAN+rVV10.", "zero_point_term_to_add_eV": {"r²SCAN+rVV10": 0.15}}, {"quantity": "reaction energy", "definition": "The energy of the path's end less that of the reactants apart. It's negative where the step releases energy. The product is the minimum in which this path ends, and may not be the lowest.", "eV": {"r²SCAN+rVV10": -2.09, "CCSD(T) on a cluster": -2.12, "HSE06-D3(BJ)": -2.01, "rev-vdW-DF2": -1.78, "RPBE": -1.41, "ωB97M-V": -2.21}, "agreement": "The slab's 4 methods with dispersion agree on the sign, and span 0.43 eV, or 21% of r²SCAN+rVV10's value. RPBE, without dispersion, has the same sign as r²SCAN+rVV10.", "zero_point_term_to_add_eV": {"r²SCAN+rVV10": -0.02}}], "rate_constants": {"about": "log₁₀ of rates in s⁻¹ over one saddle at one site, by harmonic transition-state theory. Each takes its method's energies, and r²SCAN+rVV10's quantum vibrations of the atoms that the zero-point terms cover, with those under 50 cm⁻¹ raised to that. The spread is that of the methods with dispersion. It isn't the whole error, since tunnelling, other paths, anharmonic motion and the other atoms' entropy are left out. None is given where a barrier is too low for the theory, or from a molecule that the method binds by under 3kT. They haven't been checked against measurements, and aren't rates of growth or etching.", "tables": [{"of": "From the gas over the saddle. It's for a free site and an ideal gas at 1 Torr, and holds while adsorbed molecules mostly desorb again. None is given where they would mostly fill the site.", "rates": [{"celsius": 600, "log10_per_second": {"r²SCAN+rVV10": null, "CCSD(T) on a cluster": 4.4, "HSE06-D3(BJ)": 4.7, "rev-vdW-DF2": 4.4, "RPBE": 2.0, "ωB97M-V": 4.5}}, {"celsius": 800, "log10_per_second": {"r²SCAN+rVV10": 4.9, "CCSD(T) on a cluster": 4.1, "HSE06-D3(BJ)": 4.3, "rev-vdW-DF2": 4.1, "RPBE": 2.2, "ωB97M-V": 4.2}, "spread_in_decades": 0.8}, {"celsius": 1000, "log10_per_second": {"r²SCAN+rVV10": 4.5, "CCSD(T) on a cluster": 3.9, "HSE06-D3(BJ)": 4.1, "rev-vdW-DF2": 3.9, "RPBE": 2.3, "ωB97M-V": 4.0}, "spread_in_decades": 0.6}]}, {"of": "From the adsorbed complex over the saddle. The molecule can desorb instead, so this doesn't rank gases by how readily they react.", "rates": [{"celsius": 400, "log10_per_second": {"r²SCAN+rVV10": 6.8, "CCSD(T) on a cluster": 5.7, "HSE06-D3(BJ)": 5.9, "rev-vdW-DF2": 6.7, "RPBE": 6.4, "ωB97M-V": 5.1}, "spread_in_decades": 1.7}, {"celsius": 600, "log10_per_second": {"r²SCAN+rVV10": 8.2, "CCSD(T) on a cluster": 7.3, "HSE06-D3(BJ)": 7.5, "rev-vdW-DF2": 8.1, "RPBE": 7.9, "ωB97M-V": 6.9}, "spread_in_decades": 1.3}, {"celsius": 800, "log10_per_second": {"r²SCAN+rVV10": 9.1, "CCSD(T) on a cluster": 8.3, "HSE06-D3(BJ)": 8.5, "rev-vdW-DF2": 9.0, "RPBE": 8.8, "ωB97M-V": 8.0}, "spread_in_decades": 1.1}, {"celsius": 1000, "log10_per_second": {"r²SCAN+rVV10": 9.7, "CCSD(T) on a cluster": 9.1, "HSE06-D3(BJ)": 9.2, "rev-vdW-DF2": 9.6, "RPBE": 9.5, "ωB97M-V": 8.8}, "spread_in_decades": 0.9}]}, {"of": "Backwards from the path's end over the saddle.", "rates": [{"celsius": 400, "log10_per_second": {"r²SCAN+rVV10": 1.1, "CCSD(T) on a cluster": -0.4, "HSE06-D3(BJ)": 0.8, "rev-vdW-DF2": 2.2, "RPBE": 1.9, "ωB97M-V": -0.9}, "spread_in_decades": 3.1}, {"celsius": 600, "log10_per_second": {"r²SCAN+rVV10": 3.7, "CCSD(T) on a cluster": 2.6, "HSE06-D3(BJ)": 3.5, "rev-vdW-DF2": 4.6, "RPBE": 4.4, "ωB97M-V": 2.2}, "spread_in_decades": 2.4}, {"celsius": 800, "log10_per_second": {"r²SCAN+rVV10": 5.4, "CCSD(T) on a cluster": 4.5, "HSE06-D3(BJ)": 5.2, "rev-vdW-DF2": 6.1, "RPBE": 5.9, "ωB97M-V": 4.2}, "spread_in_decades": 1.9}, {"celsius": 1000, "log10_per_second": {"r²SCAN+rVV10": 6.6, "CCSD(T) on a cluster": 5.8, "HSE06-D3(BJ)": 6.4, "rev-vdW-DF2": 7.2, "RPBE": 7.0, "ωB97M-V": 5.5}, "spread_in_decades": 1.7}]}]}, "notes": ["HSE06-D3(BJ)'s values are less sure, since the program warned of the surface before the step (dispersion reference change)."], "states": {"about": "All of these are r²SCAN+rVV10's, unless a key names another method. An atom's number is its place in the cell, and a bonded neighbour is any atom within about 1.3 times the sum of the covalent radii, which at a saddle can be a mere contact. Energies count from the surface before the step, with any arriving gas far away. An imaginary wavenumber is from DFT's curvature along a direction that the optimiser's model gave, so its size is a lower limit. Stiff vibrations are the harmonic ones above 1300 cm⁻¹, of the atoms around the reacting bonds alone. Bader's charges are left out where their basins were doubtful, and on a slab with covalent bonds between like atoms, where their signs can mislead. Löwdin's are on another scale, and are too positive by the electrons that their orbitals miss, as their mean shows. A slab's gap and edges are those of the whole thin slab at its k-points, surface states and underside included, so they aren't the material's own. Those points omit Γ, so they can overstate even the slab's gap, and serve only to compare states. Where a molecule has no bound empty level, its LUMO is a state of its box. The dipole is the whole cell's, and is positive where its positive end is on top.", "in_order": [{"state": "the surface before the step", "is": "a minimum", "bonded_neighbours_Å": {"Si11": "Si23 2.33, Si27 2.33, Ge12 2.40", "Ge12": "Si11 2.40, Si24 2.46, Si28 2.46"}, "loewdin_charges_e": {"Si11": 0.26, "Ge12": -0.19, "mean of all atoms": 0.04}, "gap_eV": {"r²SCAN+rVV10": 1.22, "HSE06-D3(BJ)": 1.63}, "band_edges_from_the_vacuum_eV": {"r²SCAN+rVV10": {"highest_filled": -5.27, "lowest_empty": -4.05}, "HSE06-D3(BJ)": {"highest_filled": -5.46, "lowest_empty": -3.83}}, "dipole_e_Å": 0.15}, {"state": "the arriving gas", "is": "a molecule of NH₃", "lengths_Å": {"N159–H160": 1.01}, "stiff_vibrations_per_cm": [1670, 1671, 3473, 3592, 3595], "bonded_neighbours_Å": {"N159": "H160 1.01, H161 1.01, H162 1.01", "H160": "N159 1.01"}, "loewdin_charges_e": {"N159": -0.82, "H160": 0.33, "mean of all atoms": 0.04}, "homo_lumo_gap_eV": {"r²SCAN+rVV10": 6.23, "HSE06-D3(BJ)": 6.76}}, {"state": "the adsorbed complex", "is": "a minimum off the path, the lowest that was found with the gas whole, which may lie at another site", "energy_eV": -1.46, "lengths_Å": {"N159–H160": 1.02, "N159–Si11": 1.97, "H160–Si11": 2.51}, "stiff_vibrations_per_cm": [1306, 1630, 1634, 3402, 3509, 3514], "bonded_neighbours_Å": {"Si11": "N159 1.97, Si23 2.35, Si27 2.35, Ge12 2.47", "N159": "H162 1.02, H160 1.02, H161 1.02, Si11 1.97", "H160": "N159 1.02"}, "loewdin_charges_e": {"Si11": 0.34, "N159": -0.62, "H160": 0.37, "mean of all atoms": 0.04}, "gap_eV": {"r²SCAN+rVV10": 1.71, "HSE06-D3(BJ)": 2.11}, "dipole_e_Å": 0.75}, {"state": "the path's start", "is": "a minimum", "energy_eV": -1.42, "lengths_Å": {"N159–Si11": 1.98, "H160–Ge12": 3.14, "N159–H160": 1.02}}, {"state": "the saddle", "is": "a saddle", "energy_eV": -0.5, "lengths_Å": {"N159–Si11": 1.84, "H160–Ge12": 1.81, "N159–H160": 1.46}, "angles_deg": {"H160–N159–Si11": 84, "N159–H160–Ge12": 129}, "imaginary_wavenumber_per_cm": 1312, "stiff_vibrations_per_cm": [1548, 3465, 3563], "bonded_neighbours_Å": {"Si11": "N159 1.84, Si27 2.33, Si23 2.33, Ge12 2.44", "Ge12": "H160 1.81, Si24 2.40, Si28 2.40, Si11 2.44", "N159": "H162 1.02, H161 1.02, Si11 1.84", "H160": "Ge12 1.81"}, "loewdin_charges_e": {"Si11": 0.43, "Ge12": -0.23, "N159": -0.74, "H160": 0.17, "mean of all atoms": 0.04}, "gap_eV": {"r²SCAN+rVV10": 1.92, "HSE06-D3(BJ)": 2.36}, "dipole_e_Å": 0.53}, {"state": "the path's end", "is": "a minimum", "energy_eV": -2.09, "lengths_Å": {"N159–Si11": 1.72, "H160–Ge12": 1.54, "N159–H160": 3.86}, "stiff_vibrations_per_cm": [1570, 2048, 3541, 3634], "bonded_neighbours_Å": {"Si11": "N159 1.72, Si27 2.35, Si23 2.35, Ge12 2.47", "Ge12": "H160 1.54, Si28 2.39, Si24 2.39, Si11 2.47", "N159": "H162 1.01, H161 1.01, Si11 1.72", "H160": "Ge12 1.54"}, "loewdin_charges_e": {"Si11": 0.56, "Ge12": -0.03, "N159": -0.85, "H160": -0.02, "mean of all atoms": 0.04}, "gap_eV": {"r²SCAN+rVV10": 1.95, "HSE06-D3(BJ)": 2.41}, "dipole_e_Å": 0.41}]}, "structures": {"about": "Positions in Å of the reacting groups and the atoms that hold them, with the vacuum along +z. The slab is periodic in its plane, so two bonded atoms may be printed a cell apart. The minima and saddles are r²SCAN+rVV10's.", "the path's start": "Si11 8.59 7.69 14.81; Ge12 10.99 7.69 15.37; Si23 7.80 5.75 13.74; Si24 11.42 5.84 13.82; Si27 7.80 9.62 13.74; Si28 11.42 9.53 13.82; N159 7.75 7.69 16.61; H160 8.50 7.68 17.30; H161 7.17 6.87 16.76; H162 7.18 8.52 16.77", "the saddle": "Si11 8.47 7.69 14.84; Ge12 10.89 7.69 15.13; Si23 7.78 5.74 13.76; Si24 11.44 5.77 13.79; Si27 7.78 9.64 13.76; Si28 11.44 9.60 13.79; N159 8.38 7.69 16.68; H160 9.83 7.68 16.60; H161 7.98 6.87 17.13; H162 8.01 8.53 17.13", "the path's end": "Si11 8.32 7.69 15.01; Ge12 10.79 7.69 15.03; Si23 7.79 5.77 13.76; Si24 11.43 5.75 13.77; Si27 7.79 9.61 13.76; Si28 11.43 9.62 13.77; N159 7.50 7.69 16.53; H160 11.36 7.69 16.46; H161 7.50 6.86 17.10; H162 7.51 8.52 17.10"}, "run_times": ["relaxations with the learned potential PET-MAD and D3(BJ) (158 atoms): 25 s on 8 vCPUs (Intel Xeon).", "r²SCAN+rVV10 relaxation in our DFT code, with the learned potential PET-MAD choosing the steps, 5 runs (158 to 162 atoms): 40 to 87 s each on 16 vCPUs (AMD EPYC).", "r²SCAN+rVV10 single point in our DFT code, with a search for lower electronic states, 8 runs (158 to 162 atoms): 94 to 170 s each on 16 vCPUs (AMD EPYC).", "search for the step's paths with the learned potential PET-MAD and D3(BJ) (162 atoms): 3,931 s on 16 vCPUs (AMD EPYC).", "r²SCAN+rVV10 relaxation of a molecule in our DFT code, with the learned potential PET-MAD choosing the steps (4 atoms): 12 s on 8 vCPUs (AMD EPYC).", "r²SCAN+rVV10 single point of a molecule in our DFT code, with a search for lower electronic states (4 atoms): 13 s on 8 vCPUs (AMD EPYC).", "r²SCAN+rVV10 search for saddles and their ends in our DFT code, with the learned potential PET-MAD choosing the steps (162 atoms): 1,075 s on 16 vCPUs (AMD EPYC).", "rev-vdW-DF2 single point of a molecule in our DFT code, with a search for lower electronic states (4 atoms): 10 s on 8 vCPUs (AMD EPYC).", "RPBE single point of a molecule in our DFT code, with a search for lower electronic states (4 atoms): 6 s on 8 vCPUs (AMD EPYC).", "HSE06-D3(BJ) single point of a molecule in our DFT code, with a search for lower electronic states (4 atoms): 11 s on 8 vCPUs (AMD EPYC).", "ωB97M-V single point of a molecule in our DFT code, with a search for lower electronic states (4 atoms): 32 s on 8 vCPUs (AMD EPYC).", "rev-vdW-DF2 single point in our DFT code, with a search for lower electronic states (158 atoms): 65 s on 16 vCPUs (AMD EPYC).", "RPBE single point in our DFT code, with a search for lower electronic states (158 atoms): 49 s on 16 vCPUs (AMD EPYC).", "HSE06-D3(BJ) single point in our DFT code, with a search for lower electronic states (158 atoms): 29 s on one H200.", "ωB97M-V single point in our DFT code, with a search for lower electronic states (158 atoms): 64 s on one H200.", "rev-vdW-DF2 single points on 3 structures in our DFT code, with a search for lower electronic states (162 atoms): 238 s on 16 vCPUs (AMD EPYC).", "RPBE single points on 3 structures in our DFT code, with a search for lower electronic states (162 atoms): 300 s on 16 vCPUs (Intel Xeon).", "HSE06-D3(BJ) single points on 3 structures in our DFT code, with a search for lower electronic states (162 atoms): 68 s on one H200.", "ωB97M-V single points on 3 structures in our DFT code, with a search for lower electronic states (162 atoms): 171 s on one H200.", "r²SCAN+rVV10 force constants by finite differences in our DFT code, 4 runs (158 to 162 atoms): 332 to 1,007 s each on 16 vCPUs (AMD EPYC).", "r²SCAN+rVV10 force constants by finite differences in our DFT code (4 atoms): 40 s on 8 vCPUs (AMD EPYC).", "single points of a molecule or a capped cluster in HSE06-D3(BJ), ωB97M-V, r²SCAN+rVV10, in a triple-zeta basis, in our DFT code, 5 runs (4 to 25 atoms): 6 to 44 s each on 8 vCPUs (AMD EPYC).", "CCSD(T) of a molecule or a capped cluster in a triple-zeta basis, with MP2 in a quadruple-zeta one, in our DFT code, 4 runs (21 to 25 atoms): 57 to 241 s each on 32 vCPUs (AMD EPYC, Intel Xeon).", "CCSD(T) of a molecule or a capped cluster in a triple-zeta basis, with MP2 in a quadruple-zeta one, in our DFT code (4 atoms): 5 s on 8 vCPUs (AMD EPYC)."]}